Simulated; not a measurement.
{"material": "amorphous In₁₆Se₇₃S₁₁", "family": "infrared chalcogenide glasses", "design": {"base": "Se", "second": "In", "second_percent": 16, "third": "S", "third_percent": 11, "fourth": null, "fourth_percent": 0}, "nominal_atomic_percent": {"In": 16.0, "S": 11.0, "Se": 73.0}, "method": "One cell of this glass, which learned potentials quenched from the melt and DFT then relaxed. One cell's values scatter about the glass's. The melts were cooled under a load, which was chosen to bring six trial glasses near their measured densities. So fast a quench leaves more disorder than a real glass has, and the composition may really crystallise or unmix. VASP then calculated the cells in r²SCAN+rVV10 at one k-point, without spin. A cell counts as relaxed if no force is over 0.15 eV/Å. A learned potential proposes how the ions follow a strain or a field, and directions in which it slides are pinned. That can leave one cell's modulus a fifth too high. The moduli are Voigt's averages, an upper bound. Neighbours are counted within 0.4 Å of the sum of their covalent radii but not across four-membered rings, and their means are over the atoms. The mean bond length averages each kind of bond's median. The formation energy is from the elements' crystals and molecules, whose runs had their own cutoff and k-meshes, with no correction. The electrons' responses are plain r²SCAN's. The spectrum is of independent electrons on a finer mesh, with the empty bands raised by HSE06's shift. Tauc's line is fitted where α is 100,000 to 400,000 per cm. The index is at 1550 nm, from that spectrum alone. The index leaves out the defects' absorption, below the Tauc gap or under 0.25 eV in r²SCAN. A nearly gapless cell's index can be a fifth from the others'.", "check_against_measurements": {"summary": "Against measurements on chalcogenide films and glasses, this method's mean error, and its root-mean-square error in a change, were: density 3% low and 4% (32 cases, and 1 with no value); Young's modulus 14% low and 20% (32 cases); index 7% high and 11% (18 cases); dielectric constant κ 4% high and 24% (8 cases, and 2 with no value); Tauc gap 22% low and 29% (27 cases). Over amorphous materials of all sorts, they were 1% high and 2% for 50 bond lengths, and 1% high and 13% for 53 coordination numbers. Between like materials the Tauc gap did no better than predicting no change. There were too few cases to judge dielectric constant κ. No formation energy or thermal conductivity was compared.", "properties": {"density": {"bar": "met", "least_change_taken_as_resolved": "10%"}, "Young's modulus": {"bar": "missed, with an error in a change of 20%, against a bar of 13% and 44% for predicting no change", "least_change_taken_as_resolved": "22%"}, "refractive index": {"bar": "missed, with an error in a change of 11%, against a bar of 3.5% and 22% for predicting no change", "least_change_taken_as_resolved": "13%"}, "mean bond length": {"bar": "missed, with an error in a change of 2.7% among films, against a bar of 2% and 22% for predicting no change", "least_change_taken_as_resolved": "4%"}, "mean coordination number": {"bar": "missed, with an error in a change of 13% (15% among films), against a bar of 10% and 69% for predicting no change", "least_change_taken_as_resolved": "17%"}}, "failed": {"Tauc gap, between like materials": "an error in a change of 29%, against a bar of 9% and 24% for predicting no change"}}, "atoms_in_the_cell": {"In": 16, "S": 11, "Se": 73}, "density_g_per_cm3": 4.533, "youngs_modulus_gpa": 17.015, "mean_coordination": 2.6, "mean_bond_length_angstrom": 2.506, "formation_energy_ev_per_atom": -0.14, "bulk_modulus_gpa": 14.697, "shear_modulus_gpa": 6.509, "failures": [], "structure_from_the_learned_potential": {"cubic_cell_side_angstrom": 14.169, "positions_angstrom": {"In": [[10.1, 5.433, 10.862], [14.095, 3.75, 6.683], [6.475, 4.537, 11.179], [13.592, 0.695, 4.271], [12.656, 4.551, 3.265], [2.522, 3.183, 3.578], [4.488, 12.078, 6.782], [5.62, 1.036, 9.198], [3.544, 1.842, 12.599], [0.524, 7.784, 4.114], [2.416, 0.975, 6.911], [8.351, 2.813, 14.115], [10.464, 5.824, 0.523], [4.273, 6.61, 4.961], [7.287, 4.58, 7.681], [6.836, 4.936, 2.906]], "S": [[9.428, 13.824, 12.786], [13.401, 11.103, 5.857], [12.76, 13.346, 14.047], [7.35, 9.063, 12.071], [10.547, 6.95, 7.501], [8.467, 0.289, 0.308], [11.093, 8.419, 8.875], [3.254, 9.91, 12.958], [6.92, 9.728, 13.909], [12.347, 4.115, 11.987], [8.505, 13.804, 7.404]], "Se": [[10.854, 12.295, 13.379], [3.705, 0.723, 3.381], [5.162, 11.156, 4.497], [2.741, 5.721, 9.267], [0.77, 7.424, 12.382], [2.601, 11.977, 13.493], [13.163, 5.81, 5.416], [13.428, 5.778, 1.046], [7.744, 5.377, 0.468], [5.911, 7.654, 3.148], [2.525, 9.592, 4.223], [5.468, 12.771, 11.778], [2.006, 3.934, 12.272], [2.4, 5.982, 3.295], [9.023, 6.113, 4.291], [7.635, 7.987, 4.717], [13.161, 8.669, 11.574], [1.845, 0.925, 0.149], [6.671, 12.842, 3.872], [2.468, 3.499, 6.161], [13.397, 8.007, 1.771], [3.73, 14.094, 10.695], [5.287, 11.222, 9.106], [8.351, 10.865, 11.067], [1.641, 8.344, 6.926], [7.768, 6.325, 9.568], [13.679, 11.358, 0.18], [0.48, 2.701, 13.546], [1.786, 8.693, 14.122], [11.614, 12.284, 5.347], [8.647, 11.637, 4.115], [10.968, 3.199, 0.686], [3.961, 8.111, 7.055], [4.708, 12.935, 13.994], [9.441, 11.239, 1.921], [0.156, 11.451, 2.455], [13.989, 12.179, 10.897], [12.386, 1.966, 11.674], [8.821, 3.257, 11.472], [4.331, 3.96, 1.739], [11.35, 2.007, 9.503], [10.258, 10.194, 7.976], [2.432, 10.737, 2.204], [10.599, 7.27, 12.59], [8.668, 9.189, 1.118], [0.163, 2.575, 2.636], [5.29, 1.761, 1.819], [8.093, 0.299, 9.449], [12.853, 8.975, 5.702], [7.472, 2.253, 2.736], [2.994, 10.722, 9.559], [5.206, 3.595, 9.02], [10.533, 3.028, 3.033], [0.843, 6.927, 8.764], [12.198, 0.109, 8.461], [2.051, 11.904, 7.717], [5.841, 4.53, 5.396], [11.831, 12.871, 10.373], [9.373, 3.165, 6.997], [8.028, 10.247, 8.842], [11.899, 13.215, 3.193], [1.195, 1.223, 9.208], [10.743, 7.021, 2.895], [4.714, 6.134, 12.319], [0.434, 3.429, 9.225], [11.443, 5.264, 8.567], [14.153, 10.077, 9.885], [1.637, 13.671, 4.931], [8.243, 1.364, 6.011], [4.202, 7.268, 10.358], [12.333, 1.977, 6.082], [6.007, 2.298, 12.625], [4.964, 0.489, 6.726]]}}, "structure_relaxed_by_dft": {"cubic_cell_side_angstrom": 14.283, "positions_angstrom": {"In": [[10.071, 5.574, 11.02], [14.279, 3.824, 6.572], [6.541, 4.441, 11.289], [13.707, 0.768, 4.211], [12.736, 4.727, 3.215], [2.518, 3.279, 3.58], [4.443, 12.078, 6.758], [5.761, 0.934, 9.205], [3.695, 1.838, 12.728], [0.453, 7.864, 4.214], [2.455, 0.913, 6.922], [8.424, 2.9, 14.278], [10.383, 6.017, 0.593], [4.321, 6.687, 5.063], [7.308, 4.604, 7.768], [6.88, 5.016, 2.983]], "S": [[9.464, 13.95, 12.991], [13.379, 11.246, 6.147], [12.881, 13.575, 14.18], [7.319, 9.001, 12.334], [10.655, 7.063, 7.717], [8.608, 0.36, 0.417], [11.188, 8.641, 8.993], [3.475, 9.792, 12.93], [6.845, 9.637, 14.157], [12.465, 4.175, 12.079], [8.692, 13.913, 7.465]], "Se": [[10.943, 12.46, 13.541], [3.61, 0.775, 3.424], [5.038, 11.416, 4.322], [2.834, 5.59, 9.0], [0.891, 7.496, 12.264], [2.841, 11.906, 13.459], [13.168, 5.881, 5.483], [13.61, 5.914, 1.023], [7.729, 5.47, 0.496], [6.021, 7.75, 3.294], [2.377, 9.794, 4.268], [5.732, 12.988, 11.792], [2.114, 3.913, 12.41], [2.381, 6.088, 3.44], [9.118, 6.087, 4.339], [7.767, 7.974, 4.87], [13.33, 8.773, 11.706], [1.901, 0.839, 0.067], [6.641, 13.071, 3.903], [2.538, 3.479, 6.238], [13.44, 8.106, 1.849], [3.864, 14.211, 10.8], [5.197, 11.161, 9.141], [8.277, 10.863, 11.365], [1.667, 8.442, 7.024], [7.756, 6.356, 9.709], [13.933, 11.683, 0.091], [0.476, 2.388, 13.302], [2.081, 8.501, 14.056], [11.623, 12.332, 5.34], [8.616, 11.823, 4.102], [11.033, 3.378, 0.697], [3.993, 8.236, 7.137], [4.907, 12.854, 14.014], [9.362, 11.365, 1.919], [0.168, 11.483, 2.424], [14.067, 12.35, 11.072], [12.191, 2.104, 11.689], [8.979, 3.283, 11.586], [4.396, 4.009, 1.765], [12.073, 2.217, 9.169], [10.216, 10.379, 8.182], [2.428, 10.722, 2.15], [10.664, 7.393, 12.738], [8.622, 9.244, 1.239], [0.154, 2.695, 2.61], [5.343, 1.819, 1.877], [8.218, 0.13, 9.551], [12.968, 9.097, 5.893], [7.509, 2.333, 2.78], [2.897, 10.938, 9.616], [5.296, 3.486, 9.111], [10.64, 3.151, 3.049], [0.86, 6.71, 8.633], [12.399, 0.022, 8.468], [1.997, 12.151, 7.782], [5.851, 4.565, 5.494], [11.932, 13.156, 10.506], [9.428, 3.23, 7.111], [8.021, 10.316, 9.102], [12.089, 13.26, 3.206], [1.321, 1.224, 9.305], [10.828, 7.142, 2.965], [4.501, 5.854, 12.342], [0.217, 3.258, 9.276], [11.661, 5.514, 8.894], [14.107, 10.273, 9.997], [1.645, 13.814, 4.864], [8.329, 1.397, 6.144], [4.155, 7.042, 10.363], [12.451, 2.035, 6.098], [6.177, 2.201, 12.758], [5.03, 0.386, 6.757]]}}, "run_times": ["melt and quench on a learned NEP in LAMMPS, and an anneal on PET-MAD-S 1.6, 6 runs (100 atoms): 1,541 to 2,162 s each on 4 vCPUs (AMD EPYC).", "r²SCAN+rVV10 relaxation in VASP, 6 runs (100 atoms): 654 to 2,212 s each on 16 vCPUs (AMD EPYC).", "r²SCAN response to a field in VASP, with no result, 2 runs: 140 to 154 s each on 16 vCPUs (AMD EPYC, Intel Xeon).", "r²SCAN+rVV10 elastic constants in VASP, 5 runs (100 atoms): 892 to 2,497 s each on 16 vCPUs (AMD EPYC, Intel Xeon).", "HSE06 levels in VASP, 3 runs (100 atoms): 187 to 1,943 s each on 16 vCPUs (AMD EPYC, Intel Xeon).", "r²SCAN optical spectrum in VASP, 3 runs (100 atoms): 521 to 841 s each on 16 vCPUs (AMD EPYC).", "r²SCAN response to a field in VASP (100 atoms): 2,387 s on 16 vCPUs (AMD EPYC).", "r²SCAN+rVV10 force constants in VASP (100 atoms): 550 s on 16 vCPUs (AMD EPYC)."]}